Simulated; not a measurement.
{"formula": "Pt6SnBi", "space_group": "P4/mmm", "property": "optical response and colour of a metal", "method": {"name": "r²SCAN", "program": "dft", "known_error": "In our tests on 21 metals, its reflectance near 633 nm missed the measured one by 4 percentage points in the median, but by 19 to 28 in copper, TiN and AuAl₂, and in an earlier test by 38 in VN."}, "notes": ["The spectrum is that of independent particles, without local fields or spin–orbit coupling. The free electrons' damping isn't calculated, but taken as 0.1 eV. The transitions between bands are smeared by 0.1 eV, and their lifetimes, which would smooth peaks and dips, are left out.", "A reflectance is a flat surface's at normal incidence, and the colour is that of its mirror reflection in daylight. They and ε are means over polarisations. The film is free-standing and has that mean ε, and the sunlight is AM1.5G. The sphere is far smaller than the wavelength, and a value for a range is a mean over photon energy.", "The lowest plasmon is taken as the first energy at which ε₁ rises through zero with an ε₂ under 2, or under 5 if that zero is sharp. The strongest peak of energy loss can lie far higher. Over 8 eV ε₁ often grazes zero, so the plasmon can be many eV wide, and another zero could have counted. Its energy hasn't been tested against measurement."], "structure": {"cell": {"a": 4.095, "c": 8.115}, "sites": [["Pt", "1a", 0, 0, 0], ["Pt", "1b", 0, 0, 0.5], ["Pt", "4i", 0, 0.5, 0.2384], ["Sn", "1c", 0.5, 0.5, 0], ["Bi", "1d", 0.5, 0.5, 0.5]], "relaxed_in": "r²SCAN", "starting_structure": "a calculated one from the Alexandria database"}, "values": {"unscreened_plasma_energy_of_free_electrons_eV": 3.09, "least_unscreened_plasma_energy_over_polarisations_eV": 2.82, "polarisation_of_plasmon_and_onset": "across c", "lowest_plasmon_eV": 21.64, "interband_onset_eV": null, "reflectance_percent": {"450 nm": 61, "550 nm": 59, "633 nm": 60, "650 nm": 60}, "permittivity_at_633_nm": {"ε1": 12, "ε2": 36}, "interband_ε2": {"0.5 eV": 31, "0.75 eV": 27, "1 eV": 25, "1.25 eV": 16, "1.5 eV": 17, "2 eV": 35, "3 eV": 20, "5 eV": 8.3}, "colour_CIELAB": {"L*": 81, "a*": 0, "b*": -1, "C*": 1}, "sunlight_absorbed_by_an_opaque_piece_percent": 44, "daylight_through_a_10_nm_film_percent": 12, "width_of_hyperbolic_range_eV": 0.0, "absorption_of_a_small_sphere_in_water_um2_per_um3": {"400 to 700 nm": 8.9, "700 to 1350 nm": 2.8}, "mean_interband_ε2_from_800_to_2500_nm": 23}, "ground_state": {"method": "r²SCAN", "program": "dft", "energy_above_hull_meV_per_atom": 99, "magnetic_order": "none"}, "notes_on_the_results": {"notes": ["The free electrons' plasma energy is 3.09 eV (3.2 across c and 2.8 along c). The plasmon is given for light polarised across c, where the crystal conducts best. That polarisation's ε₁ first rises through zero at 0.53 eV, but with an ε₂ of 39 that is too damped to count as a plasmon. The lowest zero that is sharp, or has little loss, is the plasmon at 21.64 eV.", "Up to 8 eV, the mean ε₂ of the transitions between bands has local peaks of 39 at 1.9 eV and 10 at 5.9 eV. For light polarised across c, the ε₂ of the transitions between bands is already over 1 at 0.3 eV, the lowest energy that is looked at, so no onset is given. A clear window, in which it stays under 1 just above the plasmon, is looked for only where the plasmon lies under 5 eV.", "The absorption of a small sphere of it in water has no strong, clear peak between 0.5 and 5 eV, but rises to 59 μm² per μm³ by 5 eV. The sphere's plasmon needs ε₁ near −3.5 and a small ε₂.", "From 5.19 eV to 5.37 eV, ε₁ is negative for one polarisation and positive for another. But to count as hyperbolic it has to be larger in size than ε₂ in both, and no such range is 0.05 eV wide. Within that stretch it comes nearest at 5.25 eV, where ε is 0.22 + 7.9i across c and −0.22 + 8.0i along c.", "The remaining notes are on the crystal's structure and ground state.", "Spin–orbit coupling takes the ground state's density of states at the Fermi level from 0.43 to 0.55 per eV per atom."]}, "run_times": {"this_property": ["r²SCAN single point with independent-particle optics (8 atoms, 432 k-points, 142 bands, k·p interpolation between the k-points): 1.8 min on 4 vCPUs (Intel Xeon)."]}}